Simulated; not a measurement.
{"formula": "Ba3SbN", "space_group": "P6_3/mmc", "property": "point defect", "of": {"defect": "interstitial Sb"}, "method": {"name": "DD-RSH-CAM supercell at one k-point, with the atoms held where r²SCAN+rVV10 left them after a search in PBEsol, and corrected for its size", "program": "VASP 6.6.1, with our DFT code for the band gap and the permittivities, our DFT code for the step to the valence-band top, and pydefect 0.10.1 for the correction", "known_error": "This sort of defect wasn't checked systematically, but donors' levels deeper than 0.1 eV were 0.4 eV from measured ones on average, and anion vacancies' 0.2 eV. Any check of this hybrid's levels against measurement, here or in the notes, used r²SCAN's step from the supercell's highest filled level to the valence-band top. None was repeated with the hybrid's own step, which is used here. That step is calculated in our DFT code, and is taken to be the same in VASP."}, "notes": ["Charges from +3 to −3 were calculated, in a supercell of 50 atoms whose images lie 10.0 Å apart. There, at one mean-value k-point, away from Γ, VASP relaxed 32 defect structures with PBEsol, and then, with r²SCAN+rVV10, the best at each charge that the defect held. A relaxation stops, often at its first step in the second functional, once it is predicted to gain under 4 meV more in the first or 8 meV in the second, and that gain is counted. One that runs out of steps may have up to 50 meV left. The size correction (after Kumagai and Oba) uses a static permittivity of 25 to 49 by axis.", "Each charge's spin was chosen at a k-point that splits degenerate levels, and in PBEsol unless another came close there, so a higher one may be the true one. Only its likeliest places were calculated, so a lower one may have been missed. Only the nearest neighbours are listed, so longer bonds may be left out.", "The remaining notes are on the crystal's structure and ground state.", "Without spin–orbit coupling, a narrow gap in r²SCAN+rVV10 of a compound of Sb, Te, Hg or Tl can be too wide as well as too narrow."], "caution": "Some of these results are doubtful; see the notes after them.", "structure": {"cell": {"a": 7.529, "c": 6.627}, "sites": [["Ba", "6h", 0.8396, 0.6792, 0.25], ["Sb", "2c", "1/3", "2/3", 0.25], ["N", "2a", 0, 0, 0]], "relaxed_in": "r²SCAN+rVV10", "starting_structure": "a calculated one from the Materials Project"}, "values": {"host_band_gap_eV": 1.5, "stable_charges": [2, 1, -1], "transition_levels": [{"charges": "+2/+1", "above_valence_band_eV": 0.04, "below_conduction_band_eV": 1.46}, {"charges": "+1/-1", "above_valence_band_eV": 0.49, "below_conduction_band_eV": 1.01}]}, "ground_state": {"method": "r²SCAN+rVV10", "program": "our DFT code", "energy_above_hull_meV_per_atom": 0, "magnetic_order": "none"}, "notes_on_the_results": {"notes": ["VASP then ran DD-RSH-CAM on five of the defect's structures and on the perfect cell, with the atoms held. Those are the states that were stable in r²SCAN or might become so, and the hybrid hasn't tested any other charge. The valence-band top is the perfect cell's highest level, moved by DD-RSH-CAM's own step from its k-point to the true top, and the gap of 1.5 eV is DD-RSH-CAM's by our DFT code. These values leave out spin–orbit coupling, which narrows the ground state's gap by 0.09 eV. The step from the perfect cell's highest filled level to the valence-band top is 0.32 eV, by two DD-RSH-CAM runs in our DFT code on r²SCAN+rVV10's structures: the perfect supercell at its one k-point, and the crystal's own cell on a k-mesh. Having only one k-point shifts that level, usually downwards through the exact exchange, and counting the step from it cancels that error. DD-RSH-CAM's share of exact exchange falls from 100% at short range to 11% at long range, which is the inverse of the crystal's electronic permittivity, and is half way between at 0.4 Å.", "As the Fermi level rises through the gap, the defect's charge goes from +2 to +1, then −1. (+2/+1) lies 0.04 eV above the valence-band top and 1.46 eV below the conduction-band bottom. (+1/−1) lies 0.49 eV above the valence-band top and 1.01 eV below the conduction-band bottom. It takes more than one electron at once (negative U), and there the charge 0 lies 0.36 eV higher.", "Counting from the valence-band top, the study from r²SCAN+rVV10's energies, in HSE06's gap of 1.4 eV, has (+2/+1) at 0.00 eV; (+1/−1) at 0.38 eV. That puts (+2/+1) 1.43 eV and (+1/−1) 1.05 eV below HSE06's conduction-band bottom. That study's figures are by VASP.", "At a charge of −1, it has 1 Sb at 2.70 Å and 1 Ba at 3.29 Å, and one Sb atom has moved 1.1 Å away from it. At a charge of +1, it has 1 N at 2.09 Å, and one N atom has moved 1.1 Å towards it. At a charge of +2, with one unpaired electron and 64% of the atoms' spin on three Sb, it has 1 N at 2.06 Å, and one N atom has moved 1.1 Å towards it.", "At a charge of +3, DD-RSH-CAM leaves a force of 0.7 eV/Å, net of any in the perfect cell, on an atom of a localised state that misses being stable by 0.16 eV, so that state might gain up to some tenths of an eV by relaxing.", "That near the valence-band top, and at so high a charge, (+2/+1) may not lie in the gap at all, given the error of the correction for the cell's size.", "The remaining notes are on the crystal's structure and ground state.", "Learned potentials relaxed some other structures of this formula and put them higher, and DFT didn't calculate them, so one may still be lower."]}, "run_times": {"this_property": ["Our DFT code, r²SCAN DFPT permittivity and Born charges with their ground state (10 atoms, 80 k-points, 252-point k-mesh for the density and further k-points of its own for the field's response): 31 s on 16 vCPUs (AMD EPYC).", "Our DFT code, RPA@r²SCAN dielectric matrix at one q-point with its ground state (10 atoms, 2 k-points, 1,357 empty bands, 150 eV screening cutoff): 35 s on 16 vCPUs (AMD EPYC).", "Our DFT code, DD-RSH-CAM single point (10 atoms, 4×4×4 k-mesh): 63 s on 16 vCPUs (AMD EPYC).", "Our DFT code, DD-RSH-CAM's screened stand-in single point with band energies (10 atoms, 4×4×4 k-mesh, bands at 2 k-points): 1.7 min on 16 vCPUs (AMD EPYC).", "Our DFT code, r²SCAN single point, 2 runs (10 atoms): 8 s (36 k-points) and 11 s (150 k-points) on 4 vCPUs.", "Our DFT code, r²SCAN single point with band energies, 2 runs (10 atoms, 36 k-points): 10 s (bands at 3 k-points) and 16 s (bands at 40 k-points) on 4 vCPUs (AMD EPYC).", "Our DFT code, HSE06 single point with band energies (10 atoms, 4×4×4 k-mesh, bands at 2 k-points): 89 s on 16 vCPUs (AMD EPYC).", "Our DFT code, r²SCAN single point with band energies (10 atoms, 80 k-points, bands at 4 k-points): 9 s on 4 vCPUs (AMD EPYC).", "Our DFT code, r²SCAN DFPT Γ-point phonons, permittivity and Born charges with their ground state (10 atoms, 80 k-points, 252-point k-mesh for the density and further k-points of its own for the field's response): 62 s on 16 vCPUs (AMD EPYC).", "pydefect, finite-size charge corrections, 38 runs: 2 to 3 s each on 4 vCPUs, summing to 81 s.", "Our DFT code, DD-RSH-CAM single point of the perfect supercell for the step to the valence-band top (50 atoms, 1 k-point): 81 s on 16 vCPUs (Intel Xeon).", "Our DFT code, DD-RSH-CAM single point with band edges for the step to the valence-band top (10 atoms, 64 k-points): 86 s on 16 vCPUs (Intel Xeon).", "Its runs, timed or not, include those on the perfect crystal, and the semilocal search for the defect's structures."]}}